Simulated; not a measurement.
{"title": "Ligand's swap with surface hydrogen, on Si(100)-(2×1), with one H on each dimer atom: SiCl₄ swaps Cl for the hydrogen of Si–H", "sort": "ligand's swap with surface hydrogen", "process": "Steps of this sort occur in area-selective deposition. These molecules and this surface are one of many combinations that were calculated for comparison, and need not be a working process.", "equation": "Si–H* + SiCl₄ → Si–Cl* + SiHCl₃", "notation": "A star marks what is bound to the surface.", "surface": "Si(100)-(2×1), with one H on each dimer atom", "molecules": ["SiCl₄, silicon tetrachloride"], "series": [{"series": "on several surfaces: SiCl₄ swaps Cl for the hydrogen of X–H", "what_changes": "the surface", "here": "Si(100)-(2×1), with one H on each dimer atom"}, {"series": "on Si(100)-(2×1), with one H on each dimer atom: MCl₄ swaps Cl for the hydrogen of Si–H", "what_changes": "the central atom M", "here": "Si"}, {"series": "on Si(100)-(2×1), with one H on each dimer atom: SiL₄ swaps L for the hydrogen of Si–H", "what_changes": "the ligand L", "here": "Cl"}, {"series": "on Si(100)-(2×1), with one H on each dimer atom: a precursor of Si swaps Cl for the hydrogen of Si–H", "what_changes": "the rest of the precursor", "here": "SiCl₄"}], "method": {"slab": "The slab was cut from the bulk crystal, with 7 atomic layers and an H-capped back. The lowest 2 layers and their H are held. The cell has r²SCAN+rVV10's own lattice constants. This is the flat monohydride, whereas a wafer that was last cleaned in HF is rougher and richer in H. For this record DFT relaxed all but the 32 held atoms of the slab's 80 (Si₅₆H₂₄), in a periodic cell of 10.87 by 10.87 Å at 90° (1.18 nm²) that is 27.5 Å high. Any DFT that went into making the slab beforehand, as for its lattice constants, was done in our DFT code, another plane-wave PAW code.", "dft": "Plane-wave PAW DFT in VASP 6.6.1, with a cutoff of 500 eV, a 2×2 mesh of k-points shifted from Γ by 0.5 and 0.5 of a step, Gaussian smearing of 0.01 eV and a dipole correction. Each gas is one molecule in a box, at the same cutoff. The PAW datasets are VASP's Cl_h, H_GW and Si, whose projectors are applied in real space on slabs. Structures were converged on r²SCAN+rVV10's own forces, to 0.03 eV/Å unless a doubt says otherwise, by our optimiser, in which a learned potential only chooses the next point. Each energy is then a single point from a fresh start, with its total moment held at a whole number. Where a closed shell on a slab had orbitals that polarise easily, or a narrow gap, a start with opposed moments was tried too, and a triplet if that won, if the gap was narrow or, in r²SCAN+rVV10, if one atom had filled and empty levels close together. A molecule with a small gap was tried at other total moments. Other methods began from r²SCAN+rVV10's moments, and on a slab kept an open shell's total. The lowest state is given, and that search can miss a lower one. The values in HSE06-D3(BJ), rev-vdW-DF2 and RPBE are such single points on r²SCAN+rVV10's structures, and not those methods' own minima or saddles. RPBE has no dispersion term, so can put a state that dispersion binds, as it does a large adsorbed molecule, far too high. Short launches in RPBE start each run, seed its spins, and print the charges of r²SCAN+rVV10's orbitals, which they then hold still. Their energies and forces, of which VASP can warn, aren't used.", "search": "Paths were searched with the potential PET-MAD (PET-MAD-S 1.6, learned from r²SCAN without spin), with D3(BJ) added. From 2 choices of reacting atoms it relaxed 224 poses with the bonds half made, tried to climb from 32 of them to saddles, and drove the bonds from 20 other starts, and found 51 paths, repeats included. A second learned potential made 150 further searches for saddles and relaxed 200 poses of the adsorbed gas. 4 of the lowest paths were then tried in DFT. The record gives one that runs downhill from the gas if there is one, and otherwise the lowest, preferring those without side reactions. Each saddle has a negative curvature in DFT, and was followed down on both sides. A lower path, or another reaction altogether, may exist. Any barrier between the gas and the path's start wasn't searched for in DFT.", "clusters": "A value “on a cluster” is the slab's in HSE06-D3(BJ), plus the named method's less HSE06-D3(BJ)'s on H10Cl4Si5, which is cut from each structure around the reacting atoms, with H on its 8 cut bonds. A gas is its own cluster. Those runs are PySCF's, all-electron and scalar-relativistic (X2C), with density fitting and no counterpoise correction. The functionals are in x2c-TZVPPall with added diffuse functions, and the VV10 and rVV10 terms are evaluated on densities that were converged without them. CCSD(T) is on restricted Hartree–Fock orbitals in x2c-TZVPPall, with a frozen core, and without the empty natural orbitals that MP2 and HSE06 hardly fill. MP2 adds those orbitals and the step to x2c-QZVPPall with diffuse functions, without extrapolating. Whatever the cluster leaves out, such as most of a molecule's binding by dispersion, stays the hybrid's. As a test of the cut, the change from r²SCAN+rVV10 to HSE06-D3(BJ) in the barrier differs by 0.08 eV between cluster and slab, or 5% of that value. In six other cases, ωB97M-V's values on a cluster lay a mean 0.07 eV (6%) from its values on the whole slab in our DFT code, mostly binding more, and 0.19 eV (25%) for one adsorption.", "zero_point_terms": "They are harmonic, from the vibrations of 11 atoms at and around the reacting bonds, with all the others held. Each is for r²SCAN+rVV10's own states, and needn't suit a method whose value is between others. DFT's are from central differences of 0.03 Å, which soften the turning of an X–H, so that a free H₂'s or HF's reads up to about 200i cm⁻¹. "}, "known_errors": ["This sort of step hasn't been checked against measurements. Where 17 of our saddles' energies from the gas were set against experiments, mostly for small molecules on silicon and metals, r²SCAN+rVV10 was off by 0.38 eV on average (70% of their mean size), and too low in 16. On the same structures the error was 0.30 eV (55%) in rev-vdW-DF2, 0.28 eV (51%) in RPBE. These checks, and any counts of repeated searches, are from calculations in our DFT code, another code. On our DFT code's structures for 81 cases, VASP's barriers and energies differed from that code's by a mean 0.016 eV in r²SCAN+rVV10 (1.4% of their mean size), by 0.009 eV or less in HSE06-D3(BJ) and RPBE (under 1%), and by 0.031 eV in rev-vdW-DF2 (3%). In the 38 quickest of 64 cases that were repeated whole, r²SCAN+rVV10's values differed by a median 0.013 eV (1%). But three of those searches ended with another path or site, and had values up to fourfold, or 1.5 eV, apart.", "In 97 random steps of this kind, searched with one potential, a second search with twice the tries found a path more than 0.1 eV lower, or one with no barrier, in 16, where barriers averaged 0.9 eV. Three slower ones hadn't ended, and neither search can find a mechanism that wasn't among its routes.", "In our DFT code, a finer k-mesh moved barriers and reaction energies by under 0.01 eV on average (under 1%), and by 0.17 eV at most.", "Energies are electronic ones, extrapolated to no smearing, with no zero-point, thermal or entropy terms and no spin–orbit coupling. They hold for this slab and coverage, and the slab's size wasn't varied for this case."], "reacting_bonds": {"site_and_mechanism": "at a SiH bonded to three Si", "bonds_to_form": ["Si55–Cl82", "Si81–H79"], "bonds_to_break": ["Si55–H79"], "bonds_free_to_break_or_stay": ["Si81–Cl82"]}, "outcome": "One saddle was found on the path.", "values": [{"quantity": "barrier", "definition": "The energy of the saddle less that of the path's start.", "eV": {"r²SCAN+rVV10": 1.67, "CCSD(T) on a cluster": 1.83, "HSE06-D3(BJ)": 1.57, "rev-vdW-DF2": 1.49, "RPBE": 2.14, "ωB97M-V on a cluster": 1.75}, "agreement": "The slab's 3 methods with dispersion span 0.18 eV, or 11% of r²SCAN+rVV10's value.", "zero_point_term_to_add_eV": {"r²SCAN+rVV10": 0.0}}, {"quantity": "saddle's energy from the gas", "definition": "The energy of the saddle less that of the reactants apart. It's negative where the saddle lies below the gas's level.", "eV": {"r²SCAN+rVV10": 1.36, "CCSD(T) on a cluster": 1.42, "HSE06-D3(BJ)": 1.12, "rev-vdW-DF2": 1.15, "RPBE": 2.39, "ωB97M-V on a cluster": 1.33}, "agreement": "The slab's 3 methods with dispersion agree on the sign, and span 0.24 eV, or 18% of r²SCAN+rVV10's value. RPBE, without dispersion, has the same sign as r²SCAN+rVV10.", "zero_point_term_to_add_eV": {"r²SCAN+rVV10": 0.01}}, {"quantity": "reverse barrier", "definition": "The energy of the saddle less that of the path's end.", "eV": {"r²SCAN+rVV10": 1.72, "CCSD(T) on a cluster": 1.92, "HSE06-D3(BJ)": 1.66, "rev-vdW-DF2": 1.58, "RPBE": 2.21, "ωB97M-V on a cluster": 1.83}, "agreement": "The slab's 3 methods with dispersion span 0.14 eV, or 8% of r²SCAN+rVV10's value.", "zero_point_term_to_add_eV": {"r²SCAN+rVV10": -0.02}}, {"quantity": "largest rise", "definition": "Each method's own largest rise from one state to a later one, between the reactants and the products, among the states that it calculated. In r²SCAN+rVV10 it's from the path's start to the saddle.", "eV": {"r²SCAN+rVV10": 1.67, "CCSD(T) on a cluster": 1.83, "HSE06-D3(BJ)": 1.57, "rev-vdW-DF2": 1.49, "RPBE": 2.39, "ωB97M-V on a cluster": 1.75}, "agreement": "The slab's 3 methods with dispersion span 0.18 eV, or 11% of r²SCAN+rVV10's value.", "zero_point_term_to_add_eV": {"r²SCAN+rVV10": 0.0}}, {"quantity": "adsorption energy", "definition": "The energy of the path's start less that of the reactants apart. It's negative where the gas binds, before it reacts. Only places near the reacting sites were searched.", "eV": {"r²SCAN+rVV10": -0.31, "CCSD(T) on a cluster": -0.41, "HSE06-D3(BJ)": -0.45, "rev-vdW-DF2": -0.34, "RPBE": 0.24, "ωB97M-V on a cluster": -0.42}, "agreement": "The slab's 3 methods with dispersion agree on the sign, and span 0.14 eV, or 45% of r²SCAN+rVV10's value. RPBE, without dispersion, has the opposite sign to r²SCAN+rVV10.", "zero_point_term_to_add_eV": {"r²SCAN+rVV10": 0.01}}, {"quantity": "reaction energy", "definition": "The energy of the products apart less that of the reactants apart. It's negative where the step releases energy. The surface after was relaxed from this path's end, and may not be in its lowest form.", "eV": {"r²SCAN+rVV10": -0.06, "CCSD(T) on a cluster": -0.1, "HSE06-D3(BJ)": -0.13, "rev-vdW-DF2": -0.12, "RPBE": -0.04, "ωB97M-V on a cluster": -0.11}, "agreement": "The slab's 3 methods with dispersion agree on the sign, and span 0.07 eV. RPBE, without dispersion, has the same sign as r²SCAN+rVV10.", "zero_point_term_to_add_eV": {"r²SCAN+rVV10": 0.02}}, {"quantity": "reaction energy before anything leaves", "definition": "The energy of the path's end less that of the reactants apart.", "eV": {"r²SCAN+rVV10": -0.36, "CCSD(T) on a cluster": -0.49, "HSE06-D3(BJ)": -0.54, "rev-vdW-DF2": -0.43, "RPBE": 0.17, "ωB97M-V on a cluster": -0.5}, "agreement": "The slab's 3 methods with dispersion agree on the sign, and span 0.18 eV, or 50% of r²SCAN+rVV10's value. RPBE, without dispersion, has the opposite sign to r²SCAN+rVV10.", "zero_point_term_to_add_eV": {"r²SCAN+rVV10": 0.03}}, {"quantity": "desorption energy of what leaves", "definition": "The energy of the products apart less that of the path's end. It includes the surface's relaxation afterwards, and no barrier to it was searched for.", "eV": {"r²SCAN+rVV10": 0.3, "CCSD(T) on a cluster": 0.39, "HSE06-D3(BJ)": 0.41, "rev-vdW-DF2": 0.31, "RPBE": -0.22, "ωB97M-V on a cluster": 0.39}, "agreement": "The slab's 3 methods with dispersion agree on the sign, and span 0.11 eV, or 37% of r²SCAN+rVV10's value. RPBE, without dispersion, has the opposite sign to r²SCAN+rVV10.", "zero_point_term_to_add_eV": {"r²SCAN+rVV10": -0.01}}], "rate_constants": {"about": "log₁₀ of rates in s⁻¹ over one saddle at one site, by harmonic transition-state theory. Each takes its method's energies, and r²SCAN+rVV10's quantum vibrations of the atoms that the zero-point terms cover, with those under 50 cm⁻¹ raised to that. The spread is that of the methods with dispersion. It isn't the whole error, since tunnelling, other paths, anharmonic motion and the other atoms' entropy are left out. None is given where a barrier is too low for the theory, or from a molecule that the method binds by under 3kT. They haven't been checked against measurements, and aren't rates of growth or etching.", "tables": [{"of": "From the gas over the saddle. It's for a free site and an ideal gas at 1 Torr, and holds while adsorbed molecules mostly desorb again. None is given where they would mostly fill the site.", "rates": [{"celsius": 100, "log10_per_second": {"r²SCAN+rVV10": -17.9, "CCSD(T) on a cluster": -18.7, "HSE06-D3(BJ)": -14.7, "rev-vdW-DF2": -15.0, "RPBE": -31.7, "ωB97M-V on a cluster": -17.5}, "spread_in_decades": 4.0}, {"celsius": 200, "log10_per_second": {"r²SCAN+rVV10": -13.8, "CCSD(T) on a cluster": -14.5, "HSE06-D3(BJ)": -11.3, "rev-vdW-DF2": -11.6, "RPBE": -24.7, "ωB97M-V on a cluster": -13.5}, "spread_in_decades": 3.2}, {"celsius": 300, "log10_per_second": {"r²SCAN+rVV10": -11.1, "CCSD(T) on a cluster": -11.7, "HSE06-D3(BJ)": -9.0, "rev-vdW-DF2": -9.3, "RPBE": -20.1, "ωB97M-V on a cluster": -10.9}, "spread_in_decades": 2.7}, {"celsius": 400, "log10_per_second": {"r²SCAN+rVV10": -9.2, "CCSD(T) on a cluster": -9.7, "HSE06-D3(BJ)": -7.4, "rev-vdW-DF2": -7.6, "RPBE": -16.9, "ωB97M-V on a cluster": -9.0}, "spread_in_decades": 2.3}]}, {"of": "From the path's start over the saddle. The molecule can desorb instead, so this doesn't rank gases by how readily they react.", "rates": [{"celsius": 100, "log10_per_second": {"r²SCAN+rVV10": -10.4, "CCSD(T) on a cluster": -12.6, "HSE06-D3(BJ)": -9.1, "rev-vdW-DF2": -8.0, "RPBE": null, "ωB97M-V on a cluster": -11.5}, "spread_in_decades": 4.6}, {"celsius": 200, "log10_per_second": {"r²SCAN+rVV10": -5.7, "CCSD(T) on a cluster": -7.4, "HSE06-D3(BJ)": -4.7, "rev-vdW-DF2": -3.7, "RPBE": null, "ωB97M-V on a cluster": -6.5}, "spread_in_decades": 3.7}, {"celsius": 300, "log10_per_second": {"r²SCAN+rVV10": -2.6, "CCSD(T) on a cluster": -4.0, "HSE06-D3(BJ)": -1.8, "rev-vdW-DF2": -1.0, "RPBE": null, "ωB97M-V on a cluster": -3.3}, "spread_in_decades": 3.0}, {"celsius": 400, "log10_per_second": {"r²SCAN+rVV10": -0.4, "CCSD(T) on a cluster": -1.6, "HSE06-D3(BJ)": 0.3, "rev-vdW-DF2": 0.9, "RPBE": null, "ωB97M-V on a cluster": -1.0}, "spread_in_decades": 2.5}]}, {"of": "Backwards from the path's end over the saddle. The molecule can desorb instead, so this doesn't rank gases by how readily they react.", "rates": [{"celsius": 100, "log10_per_second": {"r²SCAN+rVV10": -11.5, "CCSD(T) on a cluster": -14.1, "HSE06-D3(BJ)": -10.7, "rev-vdW-DF2": -9.5, "RPBE": null, "ωB97M-V on a cluster": -13.0}, "spread_in_decades": 4.6}, {"celsius": 200, "log10_per_second": {"r²SCAN+rVV10": -6.7, "CCSD(T) on a cluster": -8.7, "HSE06-D3(BJ)": -6.0, "rev-vdW-DF2": -5.1, "RPBE": null, "ωB97M-V on a cluster": -7.8}, "spread_in_decades": 3.6}, {"celsius": 300, "log10_per_second": {"r²SCAN+rVV10": -3.5, "CCSD(T) on a cluster": -5.2, "HSE06-D3(BJ)": -3.0, "rev-vdW-DF2": -2.2, "RPBE": null, "ωB97M-V on a cluster": -4.5}, "spread_in_decades": 3.0}, {"celsius": 400, "log10_per_second": {"r²SCAN+rVV10": -1.3, "CCSD(T) on a cluster": -2.7, "HSE06-D3(BJ)": -0.8, "rev-vdW-DF2": -0.2, "RPBE": null, "ωB97M-V on a cluster": -2.1}, "spread_in_decades": 2.5}]}]}, "notes": ["A separate search over sites and conformers found no product of this equation alone that lies more than 0.05 eV below this path's.", "HSE06-D3(BJ)'s exact exchange is on VASP's coarser grid (PRECFOCK = Fast). "], "states": {"about": "All of these are r²SCAN+rVV10's, unless a key names another method. An atom's number is its place in the cell, and a bonded neighbour is any atom within about 1.3 times the sum of the covalent radii, which at a saddle can be a mere contact. Energies count from the surface before the step, with any arriving gas far away. An imaginary wavenumber is from DFT's curvature along a direction that the optimiser's model gave, so its size is roughly a lower limit. Stiff vibrations are the harmonic ones above 1300 cm⁻¹, of the atoms around the reacting bonds alone. A slab's gap and edges are those of the whole thin slab at its k-points, surface states and underside included, so they aren't the material's own. Those points omit Γ, so they can overstate even the slab's gap, and serve only to compare states. Where a molecule has no bound empty level, its LUMO is a state of its box. The dipole is the whole cell's, and is positive where its positive end is on top. Bader's charges are left out where their basins were doubtful, and on a slab with covalent bonds between like atoms, where their signs can mislead. Hirshfeld's are on another scale, and are usually several times smaller. ", "in_order": [{"state": "the surface before the step", "is": "a minimum", "lengths_Å": {"Si55–H79": 1.49}, "stiff_vibrations_per_cm": [2153, 2159], "bonded_neighbours_Å": {"Si55": "H79 1.49, Si47 2.35, Si42 2.36, Si54 2.41", "H79": "Si55 1.49"}, "hirshfeld_charges_e": {"Si55": 0.07, "H79": -0.07}, "gap_eV": {"r²SCAN+rVV10": 1.69, "HSE06-D3(BJ)": 2.12}, "band_edges_from_the_vacuum_eV": {"r²SCAN+rVV10": {"highest_filled": -5.25, "lowest_empty": -3.56}, "HSE06-D3(BJ)": {"highest_filled": -5.5, "lowest_empty": -3.38}}, "dipole_e_Å": 0.04}, {"state": "the arriving gas", "is": "a molecule of SiCl₄", "lengths_Å": {"Si81–Cl82": 2.02}, "bonded_neighbours_Å": {"Si81": "Cl83 2.02, Cl85 2.02, Cl84 2.02, Cl82 2.02", "Cl82": "Si81 2.02"}, "hirshfeld_charges_e": {"Si81": 0.34, "Cl82": -0.09}, "homo_lumo_gap_eV": {"r²SCAN+rVV10": 7.12, "HSE06-D3(BJ)": 7.92}}, {"state": "the path's start", "is": "a minimum", "energy_eV": -0.31, "lengths_Å": {"Si55–Cl82": 4.45, "Si81–H79": 3.03, "Si55–H79": 1.49, "Si81–Cl82": 2.02}, "stiff_vibrations_per_cm": [2152, 2211], "bonded_neighbours_Å": {"Si55": "H79 1.49, Si47 2.35, Si42 2.35, Si54 2.40", "H79": "Si55 1.49", "Si81": "Cl85 2.02, Cl82 2.02, Cl84 2.02, Cl83 2.02", "Cl82": "Si81 2.02"}, "hirshfeld_charges_e": {"Si55": 0.06, "H79": -0.09, "Si81": 0.35, "Cl82": -0.07}, "gap_eV": {"r²SCAN+rVV10": 1.69, "HSE06-D3(BJ)": 2.12}, "dipole_e_Å": 0.06}, {"state": "the saddle", "is": "a saddle", "energy_eV": 1.36, "lengths_Å": {"Si55–Cl82": 2.36, "Si81–H79": 1.59, "Si55–H79": 1.87, "Si81–Cl82": 2.23}, "angles_deg": {"H79–Si55–Cl82": 70, "Si81–Cl82–Si55": 85, "Si55–H79–Si81": 127, "Cl82–Si81–H79": 78}, "stiff_vibrations_per_cm": [1584, 2161], "bonded_neighbours_Å": {"Si55": "H79 1.87, Cl82 2.36, Si42 2.36, Si47 2.36, Si54 2.44", "H79": "Si81 1.59, Si55 1.87", "Si81": "H79 1.59, Cl84 2.08, Cl83 2.08, Cl85 2.09, Cl82 2.23", "Cl82": "Si81 2.23, Si55 2.36"}, "hirshfeld_charges_e": {"Si55": 0.11, "H79": -0.12, "Si81": 0.3, "Cl82": 0.03}, "gap_eV": {"r²SCAN+rVV10": 1.63, "HSE06-D3(BJ)": 2.07}, "dipole_e_Å": -0.35}, {"state": "the path's end", "is": "a minimum", "energy_eV": -0.36, "lengths_Å": {"Si55–Cl82": 2.08, "Si81–H79": 1.47, "Si55–H79": 4.41, "Si81–Cl82": 4.03}, "stiff_vibrations_per_cm": [2163, 2301], "bonded_neighbours_Å": {"Si55": "Cl82 2.08, Si47 2.35, Si42 2.35, Si54 2.41", "H79": "Si81 1.47", "Si81": "H79 1.47, Cl83 2.03, Cl85 2.03, Cl84 2.04", "Cl82": "Si55 2.08"}, "hirshfeld_charges_e": {"Si55": 0.1, "H79": -0.07, "Si81": 0.33, "Cl82": -0.1}, "gap_eV": {"r²SCAN+rVV10": 1.67, "HSE06-D3(BJ)": 2.1}, "dipole_e_Å": -0.21}, {"state": "the surface after the step", "is": "a minimum", "lengths_Å": {"Si55–Cl82": 2.08}, "stiff_vibrations_per_cm": [2163], "bonded_neighbours_Å": {"Si55": "Cl82 2.08, Si42 2.35, Si47 2.35, Si54 2.41", "Cl82": "Si55 2.08"}, "hirshfeld_charges_e": {"Si55": 0.1, "Cl82": -0.12}, "gap_eV": {"r²SCAN+rVV10": 1.67, "HSE06-D3(BJ)": 2.1}, "band_edges_from_the_vacuum_eV": {"r²SCAN+rVV10": {"highest_filled": -5.46, "lowest_empty": -3.78}, "HSE06-D3(BJ)": {"highest_filled": -5.72, "lowest_empty": -3.61}}, "dipole_e_Å": -0.09}, {"state": "the leaving gas", "is": "a molecule of SiHCl₃", "lengths_Å": {"Si81–H79": 1.47}, "stiff_vibrations_per_cm": [2301], "bonded_neighbours_Å": {"H79": "Si81 1.47", "Si81": "H79 1.47, Cl84 2.03, Cl83 2.03, Cl85 2.03"}, "hirshfeld_charges_e": {"H79": -0.06, "Si81": 0.35}, "homo_lumo_gap_eV": {"r²SCAN+rVV10": 7.49, "HSE06-D3(BJ)": 8.24}}]}, "structures": {"about": "Positions in Å of the reacting groups and the atoms that hold them, with the vacuum along +z. The slab is periodic in its plane, so two bonded atoms may be printed a cell apart. The minima and saddles are r²SCAN+rVV10's.", "the path's start": "Si42 6.87 9.43 13.72; Si47 9.59 12.15 13.72; Si54 10.38 8.65 14.93; Si55 8.68 10.35 14.92; H79 8.33 10.70 16.32; Si81 7.03 11.94 18.76; Cl82 8.39 10.57 19.36; Cl83 7.96 13.39 17.69; Cl84 5.62 11.04 17.63; Cl85 6.15 12.78 20.37", "the saddle": "Si42 6.86 9.42 13.74; Si47 9.61 12.17 13.74; Si54 10.42 8.60 14.85; Si55 8.70 10.32 14.91; H79 7.52 11.51 15.73; Si81 7.31 11.72 17.29; Cl82 8.88 10.14 17.26; Cl83 7.98 13.67 17.03; Cl84 5.36 11.04 17.03; Cl85 7.30 11.74 19.38", "the path's end": "Si42 6.86 9.43 13.71; Si47 9.59 12.16 13.71; Si54 10.37 8.65 14.93; Si55 8.67 10.36 14.90; H79 4.96 11.37 17.05; Si81 4.51 11.66 18.41; Cl82 8.14 10.90 16.84; Cl83 6.06 12.31 19.53; Cl84 3.07 13.10 18.37; Cl85 3.74 9.97 19.23"}, "run_times": ["search for the step's paths with the learned potential PET-MAD and D3(BJ) (85 atoms): 2,106 s on 16 vCPUs (AMD EPYC).", "first guesses at the step's saddles with the learned potential PET-MAD and D3(BJ) (85 atoms): 257 s on 16 vCPUs (AMD EPYC).", "searches for saddles and their ends with a learned potential, and not DFT, 3 runs (85 atoms): 15 to 76 s each on one shared H100.", "relaxations with a learned potential, and not DFT, 2 runs (80 to 85 atoms): 4 to 19 s each on one shared H100.", "checks of the proposed structures with the learned potential PET-MAD and D3(BJ), 2 runs (85 atoms): 21 to 60 s each on 8 vCPUs (AMD EPYC).", "search for the lowest product with the learned potential PET-MAD and D3(BJ) (85 atoms): 166 s on 16 vCPUs (AMD EPYC).", "single points of a molecule or a capped cluster in HSE06-D3(BJ), ωB97M-V, r²SCAN+rVV10, in a triple-zeta basis, in PySCF, 7 runs (5 to 19 atoms): 38 to 230 s each on 8 vCPUs (AMD EPYC, Intel Xeon).", "CCSD(T) of a molecule or a capped cluster in a triple-zeta basis, with MP2 in a quadruple-zeta one, in PySCF, 4 runs (5 to 14 atoms): 49 to 215 s each on 8 vCPUs (AMD EPYC).", "CCSD(T) of a molecule or a capped cluster in a triple-zeta basis, with MP2 in a quadruple-zeta one, in PySCF, 3 runs (19 atoms): 816 to 921 s each on 16 vCPUs (AMD EPYC, Intel Xeon)."]}